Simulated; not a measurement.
{"formula": "Mg2InTaO6", "space_group": "R3", "property": "large polarons", "method": {"name": "r²SCAN, by Fröhlich's model and Feynman's solution of it, from the band masses, the Born charges and the vibrations at Γ", "program": "dft", "known_error": "In our tests on six simple semiconductors and halides, the electrons' coupling lay within 20% of the value that follows from measurements in five (listed by Devreese, arXiv:cond-mat/0004497) and was half of it in CuCl (whose measured phonon we took from memory), and holes, edges of d or f bands and compounds of Pb, Bi or Po weren't tested."}, "notes": ["Spin–orbit coupling is left out. Where an edge is made of the levels of In or Ta, other than s levels, it can change that carrier's mass severalfold, and the other values change with the mass.", "Masses are in electron masses, at the polar phonons' energy from each band edge, and α is the Fröhlich coupling. The model leaves out short-range forces, which can trap a carrier whatever its α.", "Here k is in the reciprocal vectors of the cell that is given.", "The remaining notes are on the crystal's structure and ground state.", "In a wide-gap oxide of Ti, V, Nb, Ta, Mo or W, the gap in r²SCAN is typically 0 to 15% below the measured edge of absorption, by our tests."], "values": {"electron_frohlich_coupling": 2.68, "electron_polaron_binding_meV": 217, "electron_polaron_mass_m_e": 2.1, "hole_frohlich_coupling": 4.2, "hole_polaron_binding_meV": 348, "hole_polaron_mass_m_e": 7.6, "mean_longitudinal_polar_phonon_meV": 78}, "structure": {"cell": {"a": 5.241, "c": 14.131}, "sites": [["Mg", "3a", 0, 0, 0], ["Mg", "3a", 0, 0, 0.5003], ["In", "3a", 0, 0, 0.2135], ["Ta", "3a", 0, 0, 0.7071], ["O", "9b", 0.009, 0.7143, 0.6087], ["O", "9b", 0.0275, 0.3421, 0.7699]], "relaxed_in": "r²SCAN", "starting_structure": "a calculated one, made by putting other elements into a structure from the Materials Project or the Crystallography Open Database and relaxing it with the learned potential PET-OMat"}, "ground_state": {"method": "r²SCAN", "program": "dft", "energy_above_hull_meV_per_atom": 21, "magnetic_order": "none"}, "notes_on_the_results": {"notes": ["ε∞ is 3.96 and ε₀ is 15.2, and 1/ε∞ − 1/ε₀, as a mean over directions, is 0.186. The longitudinal polar modes that screen most lie between 47 and 93 meV.", "Electrons, at the zone-boundary point k = (0, 0.5, 1): the conductivity mass is 1.2, and α uses ⟨√m⟩² = 1.2. Summed over the polar modes, α is 2.68, and with a mean phonon of 78 meV the length √(ħ/2mω) is 6.5 Å. The polaron is bound by 217 meV, and its mass is 2.1.", "Holes, at a point near k = (0, 0, 0.81): the conductivity mass is 2.7, and α uses ⟨√m⟩² = 2.8. Summed over the polar modes, α is 4.20, and with a mean phonon of 78 meV the length √(ħ/2mω) is 4.2 Å. The polaron is bound by 348 meV, and its mass is 7.6. So heavy a carrier, with so short a length, may really be a small polaron, which this model doesn't describe. The band is no ellipsoid, and by a rough estimate its warping could change the polaron's mass by a tenth to a fifth. Another valley at the zone-boundary point k = (0, 0.5, 1), 0.08 eV further from the gap, is left out.", "Each band within 0.12 eV of an edge is calculated out to 0.4 Å⁻¹ from it, and interpolated smoothly between the calculated directions. The conductivity mass is from the carriers' mean squared speed in those bands, by Boltzmann's weights. Their kT is set to two fifths of the phonons' energy, so that a parabolic band's current would be carried at that energy.", "For the coupling and the range of masses, a band is taken as a parabola in each direction, which understates α and the polaron's mass where it flattens further out. Where it doesn't reach the phonons' energy, the parabola is fitted where it comes nearest to that, and is rough. In the coupling, a split-off band counts by its Boltzmann factor at 300 K, or is left out if it's over 0.04 eV away and flat in some direction. A polaron's mass is the conductivity mass times the factor that Feynman's whole solution gives for the ellipsoid that best fits its band."]}, "run_times": {"this_property": ["r²SCAN DFPT Γ-point phonons, permittivity and Born charges with their ground state (10 atoms, 98 k-points, further k-points of its own for the field's response): 17 s on 16 vCPUs (Intel Xeon).", "r²SCAN single point with band energies, 6 runs (10 atoms, 98 k-points): from 5 s (bands at 22 k-points) to 34 s (bands at 189 k-points) on 4 vCPUs, summing to 88 s.", "r²SCAN single point with band energies (10 atoms, 98 k-points, bands at 169 k-points): 23 s on 4 vCPUs (Intel Xeon).", "Together these used 12 vCPU-minutes."]}}